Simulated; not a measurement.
{"formula": "BaPtO3", "space_group": "P6_3mc", "property": "spontaneous polarisation and its reversal", "method": {"name": "r²SCAN, by the Berry phase along a path from a relaxed non-polar structure, at 0 K", "program": "The DFT code, with our own scripts for that structure, the path, the branch and the barrier", "known_error": "In our tests on 22 ferroelectric phases, the polarisation at 0 K was typically 28% from the one measured at finite temperature and usually too high, by half or more in all five with barriers under 5 meV per atom. At worst it was 6.6 times the measured one in SrBi₂Ta₂O₉ and 3.5 times in Sn₂P₂S₆, or 1.9 and 2.3 times other published values, which we took up only after seeing those misses. No measurement tests the barrier or the field."}, "notes": ["The polarisation is the change from the reference, a non-polar structure halfway to the reversed crystal, on the one branch that the Berry phase follows over 6 points of a path from there to the crystal, which are interpolated and not relaxed. It is the charge that this route carries, and one that moves other atoms, or turns whole molecules, can give another size or the opposite sign.", "The reference was relaxed with its symmetry held, and is given with its own axes, origin and order of sites.", "The shifts of the crystal's sites run from the reference to the crystal, and are measured from the mean of the O atoms.", "The reference is the top of the path. Another route could be easier.", "The ideal field comes from the path's steepest slope of the energy against the polarisation, with the whole crystal turning over at once. Real crystals switch at far lower fields, by moving the walls between domains, if they don't break down first.", "Of four far references that were found, DFT was given only the one that a learned potential, PET-OMat, chose after relaxing each itself. No value here is the potential's.", "References were sought only in the crystal's primitive cell. An antipolar order that needs a larger cell wasn't tried, and could lie far lower, even below the crystal.", "The values leave out spin–orbit coupling.", "The remaining notes are on the crystal's structure and ground state.", "In our tests on compounds of Rh, Ir, Pd, Pt or Au with oxygen or a halogen, the gap in r²SCAN was typically 30 to 50% narrower than HSE06's, which may itself be too wide.", "With spin–orbit coupling a gap in r²SCAN is usually too narrow, so it needn't be nearer the real one than the gap without."], "caution": "Some of these results are doubtful; see the notes after them.", "structure": {"cell": {"a": 5.703, "c": 5.557}, "sites": [["Ba", "2b", "1/3", "2/3", 0], ["Pt", "2a", 0, 0, 0.1271], ["O", "6c", 0.1502, 0.8498, 0.3757]], "relaxed_in": "r²SCAN", "starting_structure": "a calculated one from the Alexandria database"}, "values": {"spontaneous_polarisation_μC_per_cm2": 35.3, "switching_barrier_upper_bound_meV_per_atom": 20.6, "polar_well_depth_upper_bound_meV_per_atom": 20.6, "ideal_switching_field_upper_bound_MV_per_cm": 9.2, "its_components_along_the_axes_μC_per_cm2": {"c": 35.3}, "quanta_between_branches_μC_per_cm2": {"c": 56.9}, "shifts_along_the_polarisation_Å": {"Ba": 0.69, "Pt": 0.01, "O": 0.0}, "reference_band_gap_eV": 2.17, "reference_energy_above_the_crystal_meV_per_atom": 20.6, "reference_structure": {"space_group": "P6_3/mmc", "cell": {"a": 5.675, "c": 5.491}, "sites": [["Ba", "2c", "1/3", "2/3", 0.25], ["Pt", "2a", 0, 0, 0], ["O", "6h", 0.8474, 0.6948, 0.25]]}}, "ground_state": {"method": "r²SCAN", "program": "dft", "energy_above_hull_meV_per_atom": 23, "magnetic_order": "none"}, "notes_on_the_results": {"notes": ["The path has a gap at every point that was calculated.", "The search went on to far references, which take a large shear, or a shift of over 1.2 Å for some atom or 0.56 Å as a root mean square. Their paths' values are printed only for comparison, since a real crystal may well not switch by so long a route.", "A far one, in space group P6_322, lies 27.7 meV per atom above the crystal. Its unrelaxed path's barrier is 27.7 meV per atom, and it carries 21.6 μC/cm².", "The remaining notes are on the crystal's structure and ground state.", "The crystal lies 23 meV per atom above another structure of this formula, one built by analogy with a form of BaMnO₃, in space group P6_3cm."]}, "run_times": {"this_property": ["r²SCAN relaxation, 2 runs (10 atoms, 4×4×4 k-mesh): 9 s (7 steps) and 18 s (6 steps) on 4 vCPUs.", "r²SCAN single point, 2 runs (10 atoms, 7×7×7 k-mesh): 9 to 11 s each on 4 vCPUs (AMD EPYC).", "r²SCAN single point with band energies, 5 runs (10 atoms): from 5 s (80 k-points, bands at 14 k-points) to 30 s (4×4×4 k-mesh, bands at 56 k-points) on 4 vCPUs (AMD EPYC), summing to 94 s.", "r²SCAN single point with Berry-phase polarisation, 15 runs (10 atoms, 6×6×6 k-mesh): 5 to 24 s each on 4 vCPUs, summing to 3.0 min.", "The learned potential PET-OMat, screening of polarisation-switching paths (10 atoms, 4 paths): 17 s on 4 vCPUs (AMD EPYC).", "Together these used 23 vCPU-minutes."]}}